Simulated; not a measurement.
{"formula": "Ce2Ni12P7", "space_group": "P-6", "property": "orbital make-up of the electronic states", "method": {"name": "r²SCAN, with Löwdin's projections of the states", "program": "our DFT code", "known_error": "In our tests on 61 crystals, our DFT code and VASP agreed within 0.05 eV on a centre and 1 point on a share nine times in ten, but another choice of orbitals often changes a share by 10 to 60% of itself, and typically moves a centre by 0.1 eV, or by 0.3 for an early metal's d and 0.7 for a metal's p."}, "notes": ["Our DFT code projects the states on free atoms' orbitals, made orthogonal by Löwdin's method, and our own script averages over energy, so counts and shares are approximate.", "A shell's centre is the mean energy of the middle 80% of its filled states, over all its element's atoms, and its marks are the means around their 10% and 90% points. Its count includes its share of the bonds, so a formally empty shell has one too.", "Energies are from the Fermi level, and states are counted down to −12 eV, or −17 for Ce 5d and P 3p. A shell may have gaps between its marks, so its centre is a mean and needn't be a level. Weight in a distant band can pull a mark far out, and the centre too.", "Densities of states are of both spins, and are converged to about 5%, except beside narrow peaks and in dips. Those at the Fermi level are averaged over about 0.1 eV, so beside a steep edge they take in its tail.", "The rest of the states lies in shells that aren't named, such as most elements' outer s, or in no orbital, as between the atoms. Most metals' empty p shells aren't projected on, so their neighbours' counts and shares take in part of that weight.", "The d shell of Ce is wide enough to take in part of the neighbours' states, so its weight in the filled states and at the Fermi level can be too high.", "These states are calculated without spin–orbit coupling, which would split Ce 4f.", "The remaining notes are on the crystal's structure and ground state.", "r²SCAN leaves the 4f electron of trivalent Ce at the Fermi level, which can make an insulator a metal. A partly filled 4f shell has several states in r²SCAN, and a calculation can end in one that is up to 0.1 eV per atom above the lowest.", "r²SCAN can give a metal moments that are too large, or that the real one lacks, and can choose the wrong order."], "caution": "The crystal's structure or ground state is in some doubt; see the notes after the results.", "values": {"filled_shells": {"Ce 5d": {"electrons_per_atom": 2.8, "centre_eV": -3.64, "lower_mark_eV": null, "upper_mark_eV": -0.6}, "Ce 4f": {"electrons_per_atom": 1.1, "centre_eV": -0.85, "lower_mark_eV": -3.5, "upper_mark_eV": -0.1}, "Ni 3d": {"electrons_per_atom": 8.8, "centre_eV": -2.39, "lower_mark_eV": -4.6, "upper_mark_eV": -0.9}, "P 3p": {"electrons_per_atom": 3.8, "centre_eV": -5.2, "lower_mark_eV": -7.2, "upper_mark_eV": -1.8}}, "states_at_the_fermi_level_per_eV_per_atom": 0.66, "mean_states_per_eV_per_atom_in_ranges_from_the_fermi_level": {"−1.5 to 0 eV": 0.86, "−0.3 to 0 eV": 0.88, "0 to 0.3 eV": 0.67, "0 to 1.5 eV": 1.11}, "shares_at_the_fermi_level_percent": {"Ni 3d": 48, "Ce 4f": 27, "P 3p": 15, "Ce 5d": 5, "the rest": 5}, "states_at_the_fermi_level_per_eV_per_atom_of_its_element": {"Ce 5d": 0.35, "Ce 4f": 1.9, "Ni 3d": 0.56, "P 3p": 0.29}}, "structure": {"cell": {"a": 9.022, "c": 3.721}, "sites": [["Ce", "1a", 0, 0, 0], ["Ce", "1d", "1/3", "2/3", 0.5], ["Ni", "3j", 0.0995, 0.3929, 0], ["Ni", "3j", 0.3941, 0.2091, 0], ["Ni", "3k", 0.0466, 0.763, 0.5], ["Ni", "3k", 0.5499, 0.1222, 0.5], ["P", "1e", "2/3", "1/3", 0], ["P", "3j", 0.069, 0.6293, 0], ["P", "3k", 0.2681, 0.038, 0.5]], "relaxed_in": "r²SCAN", "starting_structure": "a calculated one from the Materials Project"}, "ground_state": {"method": "r²SCAN", "program": "our DFT code", "energy_above_hull_meV_per_atom": 24, "magnetic_order": "ferromagnetic", "kind_of_order_is_decided_in_this_method": false}, "notes_on_the_results": {"notes": ["Part of Ce 5d lies far down, among the s bands, which pull its lower mark down to −10.0 eV, so that isn't given as a value.", "Within 1.5 eV of the Fermi level the density of states, per eV and atom and averaged over about 0.1 eV, is highest (1.60) at +0.60 eV. It stays above half of that from +0.28 to +1.43 eV. Within 1.5 eV of the Fermi level it is lowest (0.56) at −0.55 eV.", "The remaining notes are on the crystal's structure and ground state.", "The magnetic order is undecided, since the lowest states are too close to rank with confidence.", "A distortion to a lower symmetry shifts atoms by up to 0.01 Å, which is averaged out in the structure that is given."]}, "run_times": {"this_property": ["Our DFT code, r²SCAN single point with density of states (42 atoms, 120 k-points, 720-point k-mesh for the density of states, spin-polarised): 48 min on 16 vCPUs (AMD EPYC)."]}}